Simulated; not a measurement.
{"formula": "AgNi2CoF8", "space_group": "Cmmm", "property": "band gap", "method": {"name": "HSE06, without phonons or spin–orbit coupling", "program": "dft", "known_error": "In our tests on 44 magnetic insulators of 3d metals, HSE06 missed the measured gap, mostly an edge of absorption, by 0.7 eV on average, and was usually too wide."}, "notes": ["Those differ slightly, which adds to the error of any difference between the runs, and can by itself fail a check.", "HSE06 can hold up moments and open a false gap in a compound that is really a metal, as many with one d electron or a mixed valence are.", "Coordinates of k are in the reciprocal axes of the conventional cell.", "The remaining notes are on the crystal's structure and ground state.", "r²SCAN+U can choose the wrong magnetic order, or give one to a crystal that really has none."], "values": {"band_gap_eV": 0.54, "gap_type": "direct", "valence_top_at": "zone-boundary point k = (0, 1, 0.5)", "conduction_bottom_at": "zone-boundary point k = (0, 1, 0.5)", "least_direct_gap_eV": 0.54, "sizes_of_the_largest_moments_within_atomic_spheres_μB": {"Co": 2.7, "Ni": 1.74, "Ag": 0.58}}, "structure": {"cell": {"a": 6.67, "b": 6.694, "c": 6.491}, "sites": [["Ag", "2a", 0, 0, 0], ["Ni", "4l", 0, 0.5, 0.2586], ["Co", "2d", 0, 0, 0.5], ["F", "4g", 0.3169, 0, 0], ["F", "4h", 0.3048, 0, 0.5], ["F", "8n", 0, 0.2067, 0.2769]], "relaxed_in": "r²SCAN+U (U = 2.4 eV on Ni and 2.3 eV on Co)", "starting_structure": "a calculated one from the Alexandria database"}, "ground_state": {"method": "r²SCAN+U", "program": "dft", "energy_above_hull_meV_per_atom": 36, "band_gap_eV": 0.07, "magnetic_order": "ferrimagnetic"}, "notes_on_the_results": {"notes": ["Both edges belong to the spin of the negative moments."]}, "run_times": {"this_property": ["HSE06 single point with band energies, 2 runs (12 atoms, 54 k-points, bands at 4 k-points, spin-polarised): 39 to 41 s each on 16 vCPUs (AMD EPYC).", "PBEsol+U single point, 2 runs (12 atoms, 3×3×3 k-mesh, spin-polarised): 5 to 7 s each on 4 vCPUs (AMD EPYC).", "PBEsol+U search for the lowest filling of the orbitals (12 atoms, 3×3×3 k-mesh, spin-polarised, light settings): 18 s on 4 vCPUs (AMD EPYC).", "HSE06 single point with band energies (12 atoms, 54 k-points, bands at 4 k-points, spin-polarised): 2.4 min on 16 vCPUs (AMD EPYC).", "Together these used 61 vCPU-minutes."]}}